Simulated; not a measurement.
{"formula": "AgScSeS", "space_group": "R3m", "property": "orbital make-up of the electronic states", "method": {"name": "r²SCAN, with Löwdin's projections of the states", "program": "our DFT code", "known_error": "In our tests on 61 crystals, our DFT code and VASP agreed within 0.05 eV on a centre and 1 point on a share nine times in ten, but another choice of orbitals often changes a share by 10 to 60% of itself, and typically moves a centre by 0.1 eV, or by 0.3 for an early metal's d and 0.7 for a metal's p."}, "notes": ["Our DFT code projects the states on free atoms' orbitals, made orthogonal by Löwdin's method, and our own script averages over energy, so counts and shares are approximate.", "A shell's centre is the mean energy of the middle 80% of its filled states, over all its element's atoms, and its marks are the means around their 10% and 90% points. Its count includes its share of the bonds, so a formally empty shell has one too.", "Energies are from the valence-band top, and states are counted down to −12 eV, or −17 for Sc 3d, Se 4p and S 3p. A shell may have gaps between its marks, so its centre is a mean and needn't be a level. Weight in a distant band can pull a mark far out, and the centre too.", "The shares of the highest filled and the lowest empty state are means over any states that are degenerate with them. Those within 0.3 eV can differ, since a flatter band nearby can outweigh that state.", "The rest of the states lies in shells that aren't named, such as most elements' outer s, or in no orbital, as between the atoms. Most metals' empty p shells aren't projected on, so their neighbours' counts and shares take in part of that weight.", "The d shell of Sc is wide enough to take in part of the neighbours' states, so its weight in the filled states can be too high.", "These states are calculated without spin–orbit coupling, which would split Se 4p.", "The remaining notes are on the crystal's structure and ground state.", "r²SCAN puts Cu's and Ag's filled d levels too high, so such a compound's gap is typically 0.6 to 1.1 eV too narrow, and can close."], "values": {"filled_shells": {"Ag 4d": {"electrons_per_atom": 9.8, "centre_eV": -3.47, "lower_mark_eV": -4.6, "upper_mark_eV": -1.7}, "Sc 3d": {"electrons_per_atom": 1.6, "centre_eV": null, "lower_mark_eV": null, "upper_mark_eV": -1.1}, "Se 4p": {"electrons_per_atom": 4.9, "centre_eV": -2.76, "lower_mark_eV": -4.8, "upper_mark_eV": -0.8}, "S 3p": {"electrons_per_atom": 4.9, "centre_eV": -2.94, "lower_mark_eV": -4.7, "upper_mark_eV": -1.4}}, "shares_within_0.3_eV_of_the_valence_band_top_percent": {"Se 4p": 57, "S 3p": 22, "Ag 4d": 14, "Sc 3d": 4, "the rest": 2}, "shares_within_0.3_eV_of_the_conduction_band_bottom_percent": {"Sc 3d": 75, "S 3p": 5, "Se 4p": 3, "Ag 4d": 1, "the rest": 17}, "shares_of_the_highest_filled_state_percent": {"Se 4p": 61, "S 3p": 24, "Ag 4d": 13, "Sc 3d": 1, "the rest": 1}, "shares_of_the_lowest_empty_state_percent": {"Sc 3d": 70, "S 3p": 5, "Se 4p": 2, "Ag 4d": 2, "the rest": 21}}, "structure": {"cell": {"a": 3.856, "c": 20.85}, "sites": [["Ag", "3a", 0, 0, 0], ["Sc", "3a", 0, 0, 0.1557], ["Se", "3a", 0, 0, 0.4111], ["S", "3a", 0, 0, 0.8835]], "relaxed_in": "r²SCAN", "starting_structure": "a calculated one, made by putting other elements into a structure from the Materials Project or the Crystallography Open Database and relaxing it with the learned potential PET-OMat"}, "ground_state": {"method": "r²SCAN", "program": "our DFT code", "energy_above_hull_meV_per_atom": 16, "magnetic_order": "none"}, "notes_on_the_results": {"notes": ["Part of Sc 3d lies far down, among the s bands, which pull its lower mark down to −9.1 eV, and can pull its centre too, which comes out at −2.96 eV, so neither is given as a value."]}, "run_times": {"this_property": ["Our DFT code, r²SCAN single point with density of states (4 atoms, 8×8×8 k-mesh, 17×17×17 k-mesh for the density of states): 46 s on 4 vCPUs (AMD EPYC)."]}}